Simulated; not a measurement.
{"formula": "RbNaAgF6", "space_group": "C2", "property": "refractive index and optical absorption", "method": {"name": "r²SCAN by independent particles, moved to HSE06's gap, without excitons, local fields, phonons or spin–orbit coupling", "program": "dft", "known_error": "We have no test on magnets, and in our tests on 54 other crystals with direct gaps over 1.2 eV, it missed the refractive index measured below the gap by 3% on average."}, "notes": ["The onsets share the error of HSE06's gap. We have no test on such magnets, and in our tests on 44 magnetic insulators of 3d metals HSE06 missed the measured gap by 0.7 eV on average.", "Coordinates of k are in the reciprocal axes of the conventional cell.", "The remaining notes are on the crystal's structure and ground state.", "r²SCAN can choose the wrong magnetic order, or give one to a crystal that really has none."], "caution": "Some of these results are doubtful; see the notes after them.", "structure": {"cell": {"a": 5.872, "b": 9.614, "c": 5.929, "beta": 91.28}, "sites": [["Rb", "2a", 0, 0, 0], ["Na", "2b", 0, 0.6758, 0.5], ["Ag", "2b", 0, 0.3322, 0.5], ["F", "4c", 0.1391, 0.4774, 0.6792], ["F", "4c", 0.1545, 0.1926, 0.6795], ["F", "4c", 0.217, 0.821, 0.7092]], "relaxed_in": "r²SCAN", "starting_structure": "a calculated one from the Alexandria database"}, "values": {"refractive_index_at_long_wavelengths": 1.62, "electronic_permittivity": 2.61, "refractive_index_at_589_nm": 1.71, "refractive_index_at_589_nm_by_polarisation": {"at 33° from c": 1.66, "along b": 1.69, "at 32° from a": 1.77}, "birefringence_at_long_wavelengths": 0.06, "birefringence_at_589_nm": 0.118, "abbe_number": null, "onset_of_direct_absorption_at_1_per_μm_eV": 2.25, "onset_above_band_gap_eV": 0.03, "onset_of_direct_absorption_at_10_per_μm_eV": 3.93, "direct_absorption_at_589_nm_per_μm": 0, "efficiency_of_an_ideal_solar_cell_0.5_μm_thick_by_direct_absorption_percent": 3.8}, "ground_state": {"method": "r²SCAN", "program": "dft", "energy_above_hull_meV_per_atom": 30, "magnetic_order": "ferromagnetic", "kind_of_order_is_decided_in_this_method": false}, "notes_on_the_results": {"notes": ["Every transition is moved up by 1.51 eV, which makes the least direct gap 2.24 eV, as in HSE06. That is also its band gap, to within 0.02 eV.", "The transition across r²SCAN's least direct gap, at the zone-boundary point k = (0, 1, 0.5), is forbidden or nearly so: its Kane energy 2|p|²/m is under 0.01 eV. No transition at that point up to 3.0 eV higher has a mean Kane energy of 1 eV.", "The polarisations' onsets lie close together: their spread, from where one reaches 1 per μm to where all do, is 0.02 eV.", "Up to 9 eV, the mean ε₂, smoothed by 0.1 eV, has peaks of 6.0 at 4.1 eV, 1.5 at 5.0 eV and 9.0 at 6.0 eV.", "The mean index rises by 0.0321 from 656 to 486 nm, for an Abbe number of 22.0, which doesn't count, since the crystal absorbs at or near those wavelengths.", "Sunlight (AM1.5G) offers 10.2 mA/cm² above the band gap of 2.22 eV, of which a film 500 nm thick on a mirror, with no reflection at its front, absorbs 2.2. With only the radiative loss of a perfect absorber with that gap, a film's efficiency would be 3.8%. That is as uncertain as the absorption near the edge.", "The shift exceeds the gap that it corrects, so the strength of the absorption near the edge is uncertain. Where that absorption is strong, the index is uncertain too, even at long wavelengths. In a magnet one shift for all transitions is crude, and those within an ion's own shell, which colour many such crystals, are missing.", "The remaining notes are on the crystal's structure and ground state.", "The magnetic order is undecided, since the lowest states are too close to rank with confidence.", "Without a U, the gap in r²SCAN of a compound with moments on an open d shell can be several times too narrow."]}, "run_times": {"this_property": ["HSE06 single point with band energies (9 atoms, 45 k-points, bands at 6 k-points, spin-polarised): 42 s on 16 vCPUs (Intel Xeon).", "r²SCAN single point with independent-particle optics (9 atoms, 240 k-points, 120-point k-mesh for the optics, 74 bands, k·p interpolation between the k-points, spin-polarised): 46 s on 16 vCPUs (Intel Xeon).", "r²SCAN single point with independent-particle optics (9 atoms, 240 k-points, 1 k-point for the optics, 13 empty bands, spin-polarised): 20 s on 16 vCPUs (Intel Xeon).", "Together these used 29 vCPU-minutes."]}}